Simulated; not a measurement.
{"molecule": "Zn(OAc)2", "what": "The cross section and rate for the ionisation of bis(acetato)zinc by electrons, with its polarisability, in the gas", "formula": "C4H6O4Zn", "ligands": {"OAc": "acetato"}, "about": "Each species is calculated as one molecule in vacuum, in its lowest form found. Molecules are chosen to fill series, and some have never been made.", "series": ["The ions of M(OAc)2, in the gas", "The ions of Zn(OAc)X, in the gas", "The ions of ZnX2, in the gas", "The ions of ZnMe₂₋ₙ(OAc)ₙ, in the gas", "The ions of ZnCl₂₋ₙ(OAc)ₙ, in the gas"], "method": {"structure": "The lowest form found of the neutral, a singlet, from starts that the learned potential OrbMol-v2 proposed. It was relaxed in ωB97X-D3(BJ), in PySCF.", "cross_section": "The binary-encounter-Bethe (BEB) model of Kim and Rudd (Phys. Rev. A 50, 3954), a formula with no fitted constant, on the binding and kinetic energies of Hartree–Fock orbitals from PySCF 2.15.1. Those are in def2-TZVP. The level with the largest share (93%) of the orbital that ωB97X-D3(BJ)'s ion lacks is moved to ωB97M-V's vertical ionisation energy, as is any that lies above that, and the others keep Hartree–Fock's energies, which are often too deep. The rates depend strongly on those levels, so they're rougher than the peak. It's the total over all the ions that a collision gives, but leaves out excitation followed by autoionisation. Orbitals of like energies are listed together. Atoms beyond Ne have that basis uncontracted, and SBKJC core potentials, after Huo and Kim (Chem. Phys. Lett. 319, 576). Ionisation from those cores is left out.", "on_G₀W₀'s_levels": "The same sum, on ωB97X-D3(BJ)'s orbitals in that basis, with their binding energies from PySCF's G₀W₀ (density-fitted, by analytic continuation), and with no level moved. Each estimates a band of the photoelectron spectrum, without spin–orbit coupling, though beyond about 20 eV a real band often breaks up into satellites. Levels that DFT puts deeper than 40 eV only keep DFT's energies, and are marked so. A level's make-up is Löwdin's, in the free atoms' orbitals.", "dipole_and_polarisability": "ωB97M-V without its VV10 term, in PySCF, with all electrons in x2c-TZVPPall and diffuse functions. The polarisability is the electronic part alone, from the dipole in small static fields."}, "checks_against_measurements": ["On 13 measured peak cross sections of main-group molecules (etchants, CO2 and halides of Si, Ga, Ge and Sn), BEB on Hartree–Fock's levels is off by a mean of 1.54 Å² (20.6%), and it misses the limits that were set beforehand (20% in values, 50% in their differences, and 85% of those with the right sign). Its mean signed error is -9.8%, and its largest is 3.71 Å². Its differences between related molecules are 38% off, and 10 of the 11 that are clearly not zero have the right sign. On those 13, BEB on G₀W₀'s levels is off by 22.7%, and misses the limits too. On 7 more (alcohols, oxides of nitrogen and C2H2), which are too few to judge, the two are off by 12.5% and 20.6%, or 16.1% and 19.5% with a rough value for SiMe4.", "The rates, and the cross sections away from the peak, aren't checked.", "On 240 measured photoelectron bands up to 20 eV, of 50 small closed-shell molecules with no metal (matched in order), G₀W₀ is off by a mean of 0.24 eV (1.6%) and at most 1.0 eV, which passes the limit of 3% that was set beforehand. On 58 measured first bands of closed shells, many with heavy atoms, G₀W₀ is off by a mean of 0.15 eV (1.3%) and at most 0.5 eV, which passes the limit of 3% that was set beforehand. Radicals' aren't checked.", "On 16 measured polarisabilities (of hydrides, halides, three metallocenes and OsO4), ωB97M-V is off by a mean of 0.31 Å³ (3.6%), which passes the limit of 6% that was set beforehand, as do its trends. It had no case like this one, so this counts as unchecked."], "vertical_ionisation_energy_eV": {"ωB97M-V": 10.75, "PBE0-D3(BJ)": 10.19, "r²SCAN-D4": 9.69, "B2GP-PLYP-D3(BJ)": 10.86}, "Hartree–Fock_orbitals_[binding_eV,kinetic_eV,electrons]": [[12.6, 63.0, 4], [12.7, 74.6, 4, "moved to the ionisation energy"], [13.1, 59.1, 2], [14.0, 50.8, 2], [15.0, 38.3, 4], [15.5, 34.8, 4], [17.4, 46.3, 4], [18.1, 63.7, 4], [18.2, 77.1, 2], [18.5, 47.4, 2], [20.6, 90.7, 2], [20.9, 57.7, 2], [22.2, 269.5, 2], [22.3, 281.9, 8], [27.7, 39.1, 4], [36.0, 77.4, 4], [39.4, 66.9, 4], [106.6, 150.9, 6], [158.7, 79.0, 2], [308.0, 436.0, 8], [559.4, 794.4, 8]], "BEB_cross_section_Å²": {"12 eV": 0.158, "15 eV": 0.922, "20 eV": 3.51, "30 eV": 8.46, "50 eV": 13.5, "70 eV": 15.3, "100 eV": 15.8, "200 eV": 13.8, "500 eV": 8.86, "1000 eV": 5.61}, "its_peak": {"eV": 96, "Å²": 15.8}, "BEB_rate_coefficient_for_Maxwellian_electrons_m³_per_s": {"kT = 2 eV": {"value": 1.5e-16, "with_the_methods'_highest_and_lowest_ionisation_energies": [1.4e-16, 2.2e-16]}, "kT = 3 eV": {"value": 1.5e-15, "with_the_methods'_highest_and_lowest_ionisation_energies": [1.5e-15, 2e-15]}, "kT = 5 eV": {"value": 1.3e-14, "with_the_methods'_highest_and_lowest_ionisation_energies": [1.3e-14, 1.5e-14]}, "kT = 10 eV": {"value": 8.2e-14, "with_the_methods'_highest_and_lowest_ionisation_energies": [8.2e-14, 8.8e-14]}}, "on_G₀W₀'s_levels": {"G₀W₀_levels_[binding_eV,kinetic_eV,electrons,make-up]": [[11.0, 83.6, 4, "92% O 2p"], [11.4, 66.8, 4, "98% O 2p"], [11.8, 63.6, 2, "70% O 2p, 21% C 2p"], [12.9, 52.4, 2, "49% O 2p, 24% C 2p"], [14.0, 47.2, 4, "40% C 2p, 32% O 2p"], [14.6, 39.6, 4, "45% C 2p, 29% H 1s"], [15.8, 157.9, 2, "38% Zn 3d, 28% O 2p"], [15.9, 119.4, 4, "29% C 2p, 26% Zn 3d"], [16.4, 46.4, 4, "44% O 2p, 40% C 2p"], [16.4, 60.6, 2, "49% O 2p, 30% C 2p"], [17.3, 267.3, 2, "85% Zn 3d"], [17.5, 299.6, 2, "99% Zn 3d"], [17.9, 202.4, 6, "64% Zn 3d, 24% O 2p"], [18.7, 55.1, 2, "34% O 2p"], [18.7, 79.6, 2, "34% O 2p"], [24.4, 39.7, 4, "48% C 2s, 24% H 1s"], [30.4, 78.6, 4, "68% O 2s, 28% C 2p"], [33.4, 67.2, 4, "54% O 2s, 26% C 2s"], [90.6, 150.2, 6, "100% Zn 3p", "DFT's"], [137.9, 78.6, 2, "99% Zn 3s", "DFT's"], [281.7, 435.5, 8, "99% C 1s", "DFT's"], [523.1, 793.8, 8, "100% O 1s", "DFT's"]], "BEB_cross_section_Å²": {"12 eV": 0.19, "15 eV": 1.32, "20 eV": 4.48, "30 eV": 9.84, "50 eV": 15.2, "70 eV": 17.1, "100 eV": 17.6, "200 eV": 15.4, "500 eV": 9.97, "1000 eV": 6.32}, "its_peak": {"eV": 96, "Å²": 17.6}, "BEB_rate_coefficient_for_Maxwellian_electrons_m³_per_s": {"kT = 2 eV": 1.9e-16, "kT = 3 eV": 2e-15, "kT = 5 eV": 1.6e-14, "kT = 10 eV": 9.7e-14}, "agreement": "Its first level, at 10.98 eV, is 2% above ωB97M-V's vertical ionisation energy. Its peak is 11% above that on Hartree–Fock's levels, and its rate at kT = 3 eV is 29% above theirs."}, "in_ωB97M-V": {"dipole_moment_D": 0.12, "mean_polarisability_Å³": 12.0}, "atoms_in_ωB97X-D3(BJ)_Å": "Zn 0.000 0.000 0.000; O 0.695 1.775 0.688; C -0.224 1.742 1.568; C -0.391 2.869 2.546; O -1.019 0.747 1.584; H -0.815 2.498 3.488; H -1.100 3.592 2.112; H 0.566 3.378 2.714; O 0.823 -1.798 -0.445; C 0.208 -1.752 -1.558; C 0.305 -2.886 -2.538; O -0.517 -0.737 -1.814; H 0.255 -2.505 -3.567; H 1.224 -3.463 -2.374; H -0.560 -3.548 -2.378", "run_times": ["ωB97X-D3(BJ) relaxations of a neutral species, with its vibrations, and its single points in four functionals and with spin–orbit coupling, and its ions at that structure, its Hartree–Fock orbitals and its dipole in small fields, in PySCF (15 atoms): 767 s on 8 vCPUs (Intel Xeon).", "ωB97X-D3(BJ) single points of a neutral and its cation, with the neutral's Hartree–Fock orbitals and G0W0 levels, in PySCF (15 atoms): 214 s on 8 vCPUs (AMD EPYC)."]}